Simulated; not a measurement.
{"formula": "KMgBi", "space_group": "P4/nmm", "property": "lattice thermal conductivity", "of": {"temperature_K": 600}, "method": {"name": "the phonons' Boltzmann equation with three-phonon, four-phonon and isotope scattering, and wave-like tunnelling between branches, on forces from r²SCAN+rVV10", "program": "The DFT code, phono3py 4.13 and FourPhonon 1.3, with our own scripts for the force constants", "known_error": "In our tests near 300 K, some in PBEsol, crystals that were too anharmonic for this method or had imaginary modes came out at 0.3 to 4 times the measured value."}, "notes": ["The crystal is taken as perfectly ordered, and any mixing of its elements on one kind of site, as in a solid solution, would usually lower the conductivity, and greatly if their masses differ widely.", "Wavevectors q are in the reciprocal axes of the conventional cell.", "The vibrations are calculated without spin–orbit coupling, which can shift them with such heavy atoms.", "The remaining notes are on the crystal's structure and ground state.", "The ground state's two gaps alone don't show whether spin–orbit coupling has inverted the bands.", "Without spin–orbit coupling, the gap in r²SCAN+rVV10 of a compound of Pb, Bi or Po can be far wider than the real one, as it is in PbTe and Bi₂Te₃.", "With spin–orbit coupling a gap in r²SCAN+rVV10 is usually too narrow, unless the bands are inverted, so it needn't be nearer the real one than the gap without."], "caution": "Some of these results are doubtful; see the notes after them.", "structure": {"origin_choice": 2, "cell": {"a": 4.871, "c": 8.343}, "sites": [["K", "2c", 0.25, 0.25, 0.3505], ["Mg", "2a", 0.75, 0.25, 0], ["Bi", "2c", 0.25, 0.25, 0.7933]], "relaxed_in": "r²SCAN+rVV10", "starting_structure": "a calculated one from the Materials Project"}, "values": {"conductivity_W_per_m_K": null}, "measured": ["The measured thermal conductivity of the lattice is 0.929 W/(m K), along c, at 300 K, by the heater-and-sink method, on a single crystal (Ochs et al., Advanced Materials, 2024).", "The measured thermal conductivity of the lattice is 3.4 W/(m K), in the basal plane, at 300 K, by the heater-and-sink method, on a single crystal (Ochs et al., Advanced Materials, 2024).", "Defects scatter too, so a real sample's value tends to lie below a perfect crystal's."], "ground_state": {"method": "r²SCAN+rVV10", "program": "dft", "energy_above_hull_meV_per_atom": 0, "magnetic_order": "none"}, "notes_on_the_results": {"notes": ["The conductivity isn't settled, since in displacements as large as thermal motion's at 600 K the cubic forces are 30.2% of the harmonic ones, and we trust force constants of the lattice at rest only up to 30%. Its phonons' widths are on average 3.8% of their frequencies. The fitted force constants give no imaginary phonon.", "The solution itself came to 1.49 W/(m K), as a mean over directions. That and the figures below may be far off, and count as no values. In our tests, crystals that were too anharmonic mostly came out at 0.4 to 0.9 times their measured conductivities, but CuI at 4 times. The force constants were fitted to the forces in 108 randomly displaced supercells, with Born charges found by perturbation theory with r²SCAN.", "By direction, the solution came to 1.92 W/(m K) in the plane of a and b, and 0.64 along c.", "The heat capacity is 1.24 MJ/(m³ K). In displacements as large as classical thermal motion's, the cubic forces are 30% of the harmonic ones. The strongest bonds set that figure, which says little of a loosely held atom. Over all the modes, most of which carry little heat, the phonons' widths are on average 3.8% of their frequencies, and would be 2.4% without four-phonon scattering. Four-phonon collisions make 16% of the scattering of those that carry the heat.", "Half of the heat is carried by phonons below 34 cm⁻¹, and nine tenths below 78, in a spectrum that reaches 261 and whose widest gap runs from 123 to 167. Half is carried by free paths of over 18 nm, in modes that hold 2.1% of the heat capacity. Half is carried by phonons that are faster than 1.6 km/s, and half by those that live longer than 9.6 ps. These medians follow whichever modes still carry the heat, so more scattering can raise them. Those figures are of the mean over directions. In the worst one, half of the heat is carried by modes that hold 0.33% of the heat capacity, and the carriers' velocities have a median component that way of 1.2 km/s, and their lifetimes a median of 15 ps. In the best, those are 1.6%, 1.2 km/s and 9.3 ps.", "By frequency, in steps of 20 cm⁻¹ from zero, the shares of the heat are 23, 35, 24, 8, 1, 1, 0, 0, 1 and 2%, with 4% above 200. By branch, counted from the lowest at each wavevector, the first 6 carry 27, 28, 28, 3, 3 and 1%, and the other 12 together 9%.", "These are the 8 modes with the largest shares of the heat on this mesh of 2,025 wavevectors, each with its number of equivalent wavevectors, its frequency, speed and lifetime, and their joint share: branch 3 at q = (1/15, 0, 0), ×4, 16 cm⁻¹, 3.3 km/s, 80 ps, 4.8%; branch 3 at q = (1/15, 0, 1/9), ×8, 18 cm⁻¹, 2.9 km/s, 38 ps, 2.9%; branch 1 at q = (1/15, 0, 0), ×4, 6 cm⁻¹, 1.5 km/s, 160 ps, 1.9%; branch 3 at q = (2/15, 1/15, 1/9), ×16, 34 cm⁻¹, 2.7 km/s, 17 ps, 1.8%; branch 2 at q = (1/15, 1/15, 1/9), ×8, 16 cm⁻¹, 2.1 km/s, 44 ps, 1.5%; branch 2 at q = (1/15, 1/15, 0), ×4, 15 cm⁻¹, 2.2 km/s, 68 ps, 1.5%; branch 3 at q = (2/15, 0, 1/9), ×8, 31 cm⁻¹, 2.9 km/s, 22 ps, 1.4%; branch 2 at q = (1/15, 0, 1/9), ×8, 12 cm⁻¹, 1.9 km/s, 42 ps, 1.3%. The modes nearest Γ also stand for the longer waves that the mesh misses, so their shares, and those of the lowest frequencies, depend on the mesh. The four-phonon rates are sampled at random, so the lifetime and share of a mode that is scattered mostly that way can be far off.", "It would be 22% higher without four-phonon scattering, 1% higher with one isotope of each element, and 1% lower by relaxation times, which treat every collision as resisting the flow. Tunnelling between modes gives 4% of it, or 0.06 W/(m K), which is left out of the shares of the heat above. Our own correction for the longest sound waves, which phono3py's mesh samples poorly, gives 8% of the conductivity. In grains of 100 nm, whose walls scatter every phonon, it is 1.15 W/(m K), or 77% as much. That includes 0.06 W/(m K) of tunnelling, which was calculated again with the walls' scattering added to the modes' widths. Of the heat in those grains, tunnelling aside, half is carried below 41 cm⁻¹ and nine tenths below 109, and the lowest three branches carry 78%. With tunnelling, the conductivity within such a grain is 1.50 W/(m K) along a, 1.50 along b and 0.45 along c. Tunnelling isn't calculated again for the mean values without four-phonon scattering and with one isotope of each element, but is held at 0.06 W/(m K).", "By the fitted force constants, the lowest optical mode at Γ is 58 cm⁻¹, moving the atoms mostly perpendicular to c, with 90% of its kinetic energy on Bi; and the lowest mode of the waves that double the cell, at Z, is 20 cm⁻¹, moving the atoms mostly perpendicular to c, with 82% of its kinetic energy on Bi. Under 40 cm⁻¹ the fit can be off by tens of cm⁻¹, and can hide a weak instability. A mode can be low because its atoms are heavy, so these shares needn't show which atom is held most loosely.", "A separate calculation of its harmonic spectrum, by frozen waves, found no imaginary mode at its own wavevectors."]}, "run_times": {"this_property": ["Drawing of randomly displaced supercells: 1 s on 4 vCPUs (AMD EPYC).", "r²SCAN+rVV10 single point, 64 runs: from 7 s (30 atoms, 2×2×2 k-mesh) to 23 s (30 atoms, 3×3×3 k-mesh) on 16 vCPUs, summing to 11 min.", "r²SCAN+rVV10 single point, 48 runs: from 14 s (18 atoms, 12 k-points) to 22 s (24 atoms, 8 k-points) on 4 vCPUs (AMD EPYC), summing to 14 min.", "r²SCAN DFPT permittivity and Born charges with their ground state (6 atoms, 128 k-points, 432-point k-mesh for the density and further k-points of its own for the field's response): 66 s on 16 vCPUs (AMD EPYC).", "phono3py and FourPhonon, phonon Boltzmann transport with three-phonon scattering and randomly sampled four-phonon processes, after a fit of force constants to given forces (6 atoms, 2,025 three-phonon q-points): 4.1 min on 16 vCPUs (AMD EPYC).", "Together these used 5.3 vCPU-hours."]}}